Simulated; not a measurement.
{"formula": "Sc3Zn4Ga4", "space_group": "Immm", "property": "Bader charges", "method": {"name": "r²SCAN, with Bader's analysis of the density", "program": "our DFT code", "known_error": "In our tests on over 100 crystals, our DFT code's and VASP's mean charges of an element differed by 0.01 e in the median, and by about 0.3 e at most, in perchlorates, where our DFT code's match a calculation with all the electrons."}, "notes": ["Sites are numbered by element in the order of the structure's list, and are given only where an element's atoms differ by 0.05 e or more.", "A Bader charge is not an oxidation state: in a salt it's usually smaller, and in an alloy it also counts how the atoms share the space.", "Our own script averages the atoms' charges, and gives any maximum of the density on a bond between two like atoms of a non-metal or metalloid to those atoms.", "Electrons between the atoms, as in an electride, count as an atom's unless the density has a maximum there."], "structure": {"cell": {"a": 3.32, "b": 4.262, "c": 26.304}, "sites": [["Sc", "2a", 0, 0, 0], ["Sc", "4j", 0.5, 0, 0.3589], ["Zn", "4i", 0, 0, 0.2608], ["Zn", "4j", 0.5, 0, 0.0927], ["Ga", "4i", 0, 0, 0.4525], ["Ga", "4j", 0.5, 0, 0.1847]], "relaxed_in": "r²SCAN", "starting_structure": "a calculated one from the Alexandria database"}, "values": {"mean_charges_e": {"Sc": 1.46, "Zn": -0.35, "Ga": -0.75}, "charges_of_unlike_sites_e": {"Zn1": -0.1, "Zn2": -0.59, "Ga1": -0.79, "Ga2": -0.71}, "mean_basin_volumes_Å3": {"Sc": 12.1, "Zn": 17.1, "Ga": 20.4}}, "ground_state": {"method": "r²SCAN", "program": "our DFT code", "energy_above_hull_meV_per_atom": 54, "magnetic_order": "none"}, "run_times": {"this_property": ["Our DFT code, r²SCAN single point with Bader charges (11 atoms, 480 k-points): 49 s on 4 vCPUs (AMD EPYC)."]}}